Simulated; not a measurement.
{"formula": "Na5NdW4O16", "space_group": "I4_1/a", "property": "elastic stiffness", "method": {"name": "r²SCAN, from the stresses under strains of about 1% with the atoms relaxed, at 0 K", "program": "our DFT code", "known_error": "In our tests of r²SCAN on semiconductors and insulators without moments, the bulk modulus was typically 6% from the measured one (167 crystals), and the shear modulus 4%, mostly too high (57)."}, "notes": ["The constants are the independent ones, in Voigt's notation, with x along a and y in the plane of a and b.", "The first three moduli are a polycrystal's, as Hill's means of Reuss's and Voigt's bounds, and they give the sound speeds and the Debye temperature. The hydrostatic bulk modulus is a single crystal's, in the limit of zero pressure. The minimum conductivity is Cahill's estimate of what vibrations alone would carry in the same solid fully disordered, at high temperature, and isn't the crystal's.", "An elastically stable crystal can still have unstable vibrations.", "With 4f held in the core, any softening from those electrons' order or their response to a strain is left out. In our tests on 19 such crystals of trivalent lanthanides, eight of them elements, the bulk modulus was typically 4% from the measured one.", "The values leave out spin–orbit coupling.", "The remaining notes are on the crystal's structure and ground state.", "Nd is calculated as trivalent, with its 4f electrons held in the core, so their moment and levels are left out. Its PAW file is pslibrary's, regenerated with an added f projector that was set by agreement with VASP.", "The gap in r²SCAN is usually too narrow, but the 4f levels that are left out, above all Pr's and Tb's, can really lie inside a wide gap, and make the real one narrower still.", "The ground state's values with spin–orbit coupling are our DFT code's without it, plus the changes that VASP finds in r²SCAN, since our DFT code can't add it with our PAW files that hold 4f electrons in the core."], "structure": {"origin_choice": 2, "cell": {"a": 11.567, "c": 11.387}, "sites": [["Na", "4a", 0, 0.25, 0.125], ["Na", "16f", 0.1217, 0.0452, 0.8422], ["Nd", "4b", 0, 0.25, 0.625], ["W", "16f", 0.0958, 0.0682, 0.3596], ["O", "16f", 0.0281, 0.3989, 0.2734], ["O", "16f", 0.0609, 0.3662, 0.7941], ["O", "16f", 0.0843, 0.4332, 0.561], ["O", "16f", 0.1832, 0.4659, 0.9852]], "relaxed_in": "r²SCAN", "starting_structure": "a calculated one from the Materials Project"}, "values": {"bulk_modulus_GPa": 53.5, "shear_modulus_GPa": 21.9, "young_modulus_GPa": 57.9, "poisson_ratio": 0.32, "elastically_stable": true, "elastic_constants_GPa": {"C11": 87.3, "C12": 35.8, "C13": 38.6, "C33": 80.7, "C44": 21.9, "C66": 20.2, "C16": -5.8}, "density_g_per_cm3": 5.45, "hydrostatic_bulk_modulus_GPa": 53.5, "bulk_modulus_bounds_GPa": [53.5, 53.5], "shear_modulus_bounds_GPa": [21.6, 22.3], "universal_anisotropy_index": 0.16, "bulk_over_shear_modulus": 2.44, "young_moduli_along_x_y_z_GPa": [61.8, 61.8, 56.5], "linear_compressibilities_along_x_y_z_per_TPa": [6.05, 6.05, 6.6], "longitudinal_sound_speed_km_per_s": 3.89, "transverse_sound_speed_km_per_s": 2.01, "mean_sound_speed_km_per_s": 2.25, "debye_temperature_K": 273, "minimum_lattice_thermal_conductivity_W_per_m_K": 0.73}, "measured": ["Measured: density 5.43 g/cm³ (tetragonal, from lattice constants)."], "ground_state": {"method": "r²SCAN", "program": "our DFT code", "energy_above_hull_meV_per_atom": 5, "magnetic_order_without_4f_moments": "none"}, "run_times": {"this_property": ["Our DFT code, r²SCAN relaxation in a fixed cell for the elastic constants, 5 runs (52 atoms, 3×3×3 k-mesh): from 14 s (3 steps) to 1.9 min (5 steps) on 16 vCPUs, summing to 4.8 min."]}}